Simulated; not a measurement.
{"formula": "RbTiO(PO4)", "space_group": "Pna2_1", "property": "the elastic constants, and the bulk, shear and Young's moduli", "method": {"name": "small strains, starting from the crystal as relaxed in BEEF-vdW", "program": "VASP 6.6.1", "run_in": "BEEF-vdW", "as_run": ["VASP strained the relaxed crystal, in BEEF-vdW."], "in_general": "The cell is strained slightly along each independent direction, its atoms are relaxed, and the elastic constants are read from the stresses, in the ground state's own method and magnetic order. The moduli are Hill's means for a dense polycrystal at 0 K. They say how a perfect crystal gives at first, and nothing of when it yields or breaks. Our DFT code, VASP or ABINIT gives the forces and stresses, and our own scripts fit the constants to them. Outside our DFT code they also relax the atoms, and they correct VASP's stress for its cutoff."}, "notes": ["VASP strained the relaxed crystal, in BEEF-vdW."], "structure": {"cell": {"a": 13.175, "b": 6.622, "c": 10.663}, "sites": [["Rb", "4a", 0.106, 0.194, 0], ["Rb", "4a", 0.1126, 0.7851, 0.2477], ["Ti", "4a", 0.1288, 0.4991, 0.5798], ["Ti", "4a", 0.2478, 0.7653, 0.8281], ["P", "4a", -0.0002, 0.3335, 0.322], ["P", "4a", 0.1795, 0.0028, 0.5698], ["O", "4a", 0.0137, 0.4778, 0.4329], ["O", "4a", 0.0155, 0.5407, 0.6993], ["O", "4a", 0.0951, 0.8033, 0.8436], ["O", "4a", 0.0963, 0.2033, 0.2999], ["O", "4a", 0.1135, 0.1903, 0.5996], ["O", "4a", 0.1147, 0.815, 0.5386], ["O", "4a", 0.2204, 0.457, 0.4389], ["O", "4a", 0.2227, 0.5483, 0.6914], ["O", "4a", 0.2494, 0.4584, 0.1827], ["O", "4a", 0.25, 0.5462, 0.9548]], "relaxed_in": "BEEF-vdW", "starting_structure": "a measured one from the Crystallography Open Database"}, "values": {"bulk_modulus_in_GPa": 75, "shear_modulus_in_GPa": 45, "Young's_modulus_in_GPa": 113}, "notes_on_the_results": {"notes": ["Elastic constants in GPa (atoms relaxed under strains of about 1%, x along a and y in the plane of a and b): C₁₁ = 137, C₁₂ = 39.1, C₁₃ = 42.8, C₂₂ = 135, C₂₃ = 53.3, C₃₃ = 134, C₄₄ = 47.9, C₅₅ = 46.8, C₆₆ = 42.6.", "A polycrystal, by Hill's mean: bulk modulus 75.0 GPa, shear modulus 45.3 GPa, Young's modulus 113 GPa, Poisson's ratio 0.25."]}, "run_times": {"this_calculation": ["The learned potential PET-OMat, finite-difference Hessian to precondition DFT's relaxation, 7 runs (64 atoms): 22 to 36 s each on 4 vCPUs, summing to 4.0 min.", "VASP, BEEF-vdW relaxation in a fixed cell for the elastic constants, 7 runs (64 atoms, 24 k-points): from 21 min (2 steps) to 5.2 h (7 steps) on 32 vCPUs, summing to 19 h.", "Together these used 621 vCPU-hours."]}}